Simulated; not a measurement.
{"formula": "MgZn7O8", "space_group": "Cm", "property": "core-level binding energy in X-ray photoemission", "of": {"line": "Mg 2p3/2"}, "method": {"name": "HSE06 without the valence electrons' spin–orbit coupling, with a core electron taken out of one atom in a supercell of 64 atoms, and the valence electrons relaxed (ΔSCF)", "program": "dft", "known_error": "In our tests without moments, this calculation in HSE06 missed 25 measured lines of B to Ti by 0.45 eV on average, mostly on the low side."}, "notes": ["The hole leaves the supercell charged. The DFT code adds 0.56 eV for its periodic images, with the electrons' permittivity of 4.0 to 4.1 that it gives in r²SCAN.", "Counted from the valence band's top, an energy tells as much of that top as of the atom's charge, and a spectrum that is counted from the Fermi level would lie higher.", "The energies are the calculation's own, with no measured line to set their scale. In the supercell, the DFT code's search for a lower state of the electrons was off. Satellites, vibrations and surfaces are left out.", "The remaining notes are on the crystal's structure and ground state.", "The gap of an oxide of Zn, Cd, In or tetravalent Sn in r²SCAN is often half the real one."], "values": {"binding_energy_from_the_valence_band_top_eV": 47.14, "counted_from": "the valence band's top"}, "structure": {"cell": {"a": 10.398, "b": 6.478, "c": 7.649, "beta": 132.82}, "sites": [["Mg", "2a", 0, 0, 0], ["Zn", "2a", 0.0854, 0, 0.6678], ["Zn", "2a", 0.5023, 0, 0.0019], ["Zn", "2a", 0.5832, 0, 0.6656], ["Zn", "4b", 0.2499, 0.2514, 0.4994], ["Zn", "4b", 0.3349, 0.2482, 0.167], ["O", "2a", 0.1894, 0, 0.9999], ["O", "2a", 0.2754, 0, 0.6672], ["O", "2a", 0.6926, 0, 0.0006], ["O", "2a", 0.775, 0, 0.6682], ["O", "4b", 0.0245, 0.2493, 0.166], ["O", "4b", 0.441, 0.2505, 0.5001]], "relaxed_in": "r²SCAN", "starting_structure": "an ordered model of a disordered alloy, made by putting other elements into a structure from the Materials Project or the Crystallography Open Database and relaxing it with the learned potential PET-OMat"}, "ground_state": {"method": "r²SCAN", "program": "dft", "energy_above_hull_meV_per_atom": 12, "magnetic_order": "none"}, "notes_on_the_results": {"notes": ["The same calculation in plain r²SCAN gives 49.34 eV. Part of that difference is the core's own, and alike in all of the element's crystals."]}, "run_times": {"this_property": ["HSE06 single point (16 atoms, 32 k-points): 28 s on 16 vCPUs (AMD EPYC).", "r²SCAN DFPT permittivity and Born charges with their ground state (16 atoms, 100 k-points, further k-points of its own for the field's response): 2.1 min on 16 vCPUs (AMD EPYC).", "pydefect, image-charge correction: 2 s on 4 vCPUs (Intel Xeon).", "HSE06 ΔSCF core-level binding energy from a ground state and a spin-polarised core-hole run (64 atoms, 2×2×2 k-mesh): 14 min on 32 vCPUs (AMD EPYC).", "r²SCAN single point (16 atoms, 32 k-points): 9 s on 4 vCPUs (AMD EPYC).", "r²SCAN ΔSCF core-level binding energy from a ground state and a spin-polarised core-hole run (64 atoms, 2×2×2 k-mesh): 50 s on 16 vCPUs (AMD EPYC).", "Together these used 8.2 vCPU-hours."]}}